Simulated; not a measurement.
{"formula": "ZnGaON", "space_group": "Pca2_1", "property": "point defect", "of": {"defect": "O on N's site"}, "method": {"name": "r²SCAN supercell at one k-point, searched from several starting structures in PBEsol, relaxed in VASP, given its energies by single points in our DFT code, corrected for its size, and set against HSE06's band edges", "program": "VASP 6.6.1 for the supercells' structures, with our DFT code for their energies, our DFT code for the band edges and the permittivity, and pydefect 0.10.1 for the correction", "known_error": "This sort of defect wasn't checked systematically, but donors' levels deeper than 0.1 eV were 0.4 eV from measured ones on average, and anion vacancies' 0.6 eV; formation energies were 0.5 eV off for Schottky and Frenkel pairs, nearly all in halides, and a like calculation of neutral oxygen vacancies was 0.8 eV off. All those tests but the oxygen vacancies' had VASP's energies for the supercells, and not our DFT code's. The cells weren't relaxed again in our DFT code, which would usually change the energies only slightly."}, "notes": ["Charges from +1 to −1 were calculated, in a supercell of 64 atoms whose images lie 10.0 Å apart. There, at one mean-value k-point, away from Γ, VASP relaxed eleven defect structures with PBEsol, and then, with r²SCAN, the best at each charge that the defect held. A relaxation stops, often at its first step in the second functional, once it is predicted to gain under 4 meV more in the first or 8 meV in the second, and that gain is counted. One that runs out of steps may have up to 50 meV left. The size correction (after Kumagai and Oba) uses a static permittivity of 9.0 to 10.6 by axis.", "The remaining notes are on the crystal's structure and ground state.", "The gap of an oxide of Zn, Cd, In or tetravalent Sn in r²SCAN is often half the real one."], "caution": "Some of these results are doubtful; see the notes after them.", "values": {"host_band_gap_eV": 2.68, "stable_charges": [1, 0], "transition_levels": [{"charges": "+1/0", "above_valence_band_eV": 2.65, "below_conduction_band_eV": 0.03, "kind": "shallow donor"}], "formation_energy_with_fermi_level_at_valence_band_top_eV": {"+1": -2.02, "0": 0.62}, "formation_energy_with_fermi_level_in_mid_gap_eV": -0.69, "growth_for_these_energies": {"chemical_potentials_from_elements_at_0_K_eV": {"O": -3.27, "N": -0.81}, "in_equilibrium_with": ["elemental Zn", "solid GaN from the Materials Project", "solid ZnO from the Materials Project", "solid ZnGa₂O₄ from the Materials Project"]}}, "structure": {"cell": {"a": 5.561, "b": 6.41, "c": 5.206}, "sites": [["Zn", "4a", 0.0792, 0.1336, 0], ["Ga", "4a", 0.0876, 0.6168, 0.0008], ["O", "4a", 0.0735, 0.1325, 0.3904], ["N", "4a", 0.0905, 0.6184, 0.3694]], "relaxed_in": "r²SCAN", "starting_structure": "a calculated one from the Open Quantum Materials Database"}, "ground_state": {"method": "r²SCAN", "program": "our DFT code", "energy_above_hull_meV_per_atom": 10, "magnetic_order": "none"}, "notes_on_the_results": {"notes": ["Aligned by the mean electrostatic potential, HSE06's valence-band top lies 0.64 eV below r²SCAN's, and its conduction-band bottom 0.32 eV above r²SCAN's, whose gap is 1.72 eV with the supercell's settings. Unless it is said below, a deep level stays put while those edges move, so its depth changes by that edge's shift.", "The formation energies and levels are from single points in our DFT code with r²SCAN, at the same k-point, on the structures that VASP relaxed: the perfect cell's and the defect's at charges of +1 and −1. The elements' energies are our DFT code's too, as the chemical potentials are. The structures, the spins, the orbitals that decide which states count and the band masses are VASP's. So are r²SCAN's own gap and band edges above.", "The level (+1/0) is shallow: no deeper state of its electron was found by a search that began in PBEsol, and a hydrogen-like model with a calculated band mass of 0.2 free-electron masses binds it by roughly 0.029 eV.", "At a charge of +1, it has 3 Ga at 1.98 Å and 1 Zn at 2.08 Å, where N had 3 Ga at 1.92 Å and 1 Zn at 1.97 Å.", "By these energies the crystal can't form from N₂ and O₂ at 1000 K and 1 bar (−1.03 eV for N and −1.10 eV for O), so the growth that needs the least of those gases is taken, whether or not it is the best.", "At a charge of −1 the extra electrons spread widely from each of the search's usual starting structures that settled in PBEsol, whose conduction band lies too low. So four distorted starting structures were relaxed again at a k-point where that band lies 0.93 eV higher. The lowest structure that kept those electrons localised was relaxed in r²SCAN at the usual k-point, and kept them there too.", "With the Fermi level at the valence-band top, the formation energy is 5.54 eV at a charge of −1. By these runs that charge is never stable, and in a larger cell the defect may not keep it.", "With the Fermi level less than 2.02 eV above the valence-band top its energy is below zero, so it would form until it had pushed the Fermi level back.", "Only the nearest neighbours are listed, so longer bonds may be left out. HSE06 often makes so wide a gap too narrow, by a few tenths of an eV or, in the widest, by over 2 eV, so levels may lie further from one edge or both than is given, and one just inside the true gap may be missed. The edges' error also passes into the formation energies of charged states, and of those with a shallow or localised carrier.", "The remaining notes are on the crystal's structure and ground state.", "The crystal lies 10 meV per atom above another structure of this formula, one from our own calculations in space group P3m1."]}, "run_times": {"this_property": ["Our DFT code, r²SCAN single point (16 atoms, 48 k-points): 11 s on 4 vCPUs (AMD EPYC).", "Our DFT code, HSE06 single point (16 atoms, 54 k-points): 50 s on 16 vCPUs (AMD EPYC).", "Our DFT code, r²SCAN single point with band energies (16 atoms, 108 k-points, bands at 4 k-points): 19 s on 4 vCPUs (AMD EPYC).", "Our DFT code, r²SCAN DFPT Γ-point phonons, permittivity and Born charges with their ground state (16 atoms, 96 k-points, further k-points of its own for the field's response): 70 s on 16 vCPUs (AMD EPYC).", "pydefect, finite-size charge corrections, 11 runs: 2 to 4 s each on 4 vCPUs (AMD EPYC), summing to 31 s.", "Our DFT code, r²SCAN single point, 3 runs (64 atoms, 1 k-point): from 25 s to 57 s (charged cell) on 4 vCPUs (Intel Xeon), summing to 1.8 min.", "Its runs, timed or not, include those on the perfect crystal, and any on an element, but not those behind its hull of competing phases."]}}